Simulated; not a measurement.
{"material": "amorphous Si₁O₁.₄₅N₀.₃₆ on monolayer WSe₂", "family": "amorphous insulators on monolayer channels", "design": {"channel": "WSe2", "host": "Si", "guest": null, "share": 0.5, "nitrogen": 0.2}, "what": "one periodic stack of amorphous Si₁O₁.₄₅N₀.₃₆ and monolayer WSe₂, with two interfaces", "formula": "W12H8N18O77Se24Si50", "method": "A stack is periodic, with one perfect trigonal prismatic sheet of 12 formula units between the two faces of a film of the insulator. The film was melted and quenched alone by the learned potential PET-MAD, with every mass set to 25 u, and four hydrogens on each face, which extra anions balance (two H₂O in an oxide). Restraints kept it within 21 Å, the anions apart, and each hydrogen on an anion near its face. That potential, with D3's dispersion, laid the sheet on the film and set the stack's height. Then r²SCAN+rVV10 relaxed its atoms for up to about eight steps at Γ, and r²SCAN at one other k-point lined up the sheet and the film's middle by the potentials at their atoms. The insulator's edges are medians over 6 cells of the glass alone, which PET-MAD quenched and r²SCAN relaxed. They are from PBE0 with 1/ε∞ of exact exchange, in one snapshot of PET-MAD's zero-point and 300 K vibrations. The sheet is cut from the 2H crystal, as r²SCAN+rVV10 relaxes that. Its edges are the free sheet's in HSE06, each moved as spin–orbit coupling moves r²SCAN's. The code is our DFT code, but for the crystal, the spin–orbit shifts and the glass's ε∞, which are VASP's.", "check_against_measurements": {"summary": "This method failed its check, against 20 barriers for holes by photoemission on MoS₂ and WS₂ of one or more layers. A change of insulator was 1.31 eV off (root mean square), where 0.5 was allowed and predicting no change gives 1.28. The values were 1.0 eV off, and the worst, one each of TiO₂ and ZnO, 2.5 eV. Three changes of channel on silica were 0.95 eV off, against 0.57. Six conduction edges by internal photoemission were from 0.4 eV too low to 1.4 eV too high. These figures are from before hydrogen was tethered to the anions in the melt. The channel's gap, which the barrier for electrons subtracts, is unchecked, as are the density, the permittivity and the bonds.", "properties": {}}, "caveats": ["The barriers rest on the dipoles of the film's faces, which the potential and the assumed amount of hydrogen set, and the standard errors leave that out. The potential feels no long-range field, and nothing keeps a film unpolarised. So a stack's barriers are for the film's middle, between faces whose own can differ by 2 eV. An insulator that is grown on a sheet may meet it quite differently, and its screening of the sheet's gap isn't included.", "A stack has a gap if r²SCAN gives it over 0.3 eV at its one k-point. The others are averaged in, and the mean is unsound if they are the majority.", "By our own rule, a cell is partly crystallised if its cations' strongest Bragg peak is over half a perfect crystal's. Glassy ones have 0.15 to 0.4 of it, and some lie between.", "The hybrid's gaps of these glasses can miss those of real films by about 2 eV either way. Silica's is 9.9 eV against a measured 8.9 (Afanas'ev and Stesmans, 2000).", "The quick quench leaves defects in some films, such as molecules of water, or silicon with under four anions."], "against_photoemission": "This very pair wasn't compared. In the check's SiO₂ on multilayer WSe₂, the insulator's conduction edge over the channel's valence edge is 0.41 eV below one group's measured value. Nitrogen moves the valence edge, and this design may miss by another amount.", "this_stack": {"electron_barrier_ev": 3.178, "hole_barrier_ev": 2.456, "r2scan_gap_at_one_k_point_ev": 0.096}, "mean_of_all_stacks": {"electron_barrier_ev": 2.027, "hole_barrier_ev": 3.606, "percent_with_a_gap": 75.0}, "partly_crystallised": false, "strongest_bragg_peak_of_the_cations": 0.23, "closest_pair_across_without_hydrogen": {"atoms": "Se–O", "angstrom": 2.93}, "hydrogens_on_no_anion": 0, "oxygens_with_two_or_more_hydrogens": 0, "silicons_with_under_four_anions": 4, "quench_ps": 13.8, "structure_from_learned_potential": {"lattice_angstrom": [[11.424, 0.0, 0.0], [-5.712, 9.894, 0.0], [0.0, 0.0, 29.022]], "sites_fractional": [["W", 0.1667, 0.6705, 0.0596], ["Se", 0.8333, 0.3389, 0.0034], ["Se", 0.8331, 0.3379, 0.117], ["W", 0.3338, 0.0052, 0.059], ["Se", 0.9999, 0.6708, 0.0024], ["Se", 0.9995, 0.6709, 0.1162], ["W", 0.1675, 0.1731, 0.059], ["Se", 0.8323, 0.8377, 0.0024], ["Se", 0.834, 0.8378, 0.1171], ["W", 0.3335, 0.5043, 0.0598], ["Se", 0.9996, 0.1709, 0.0027], ["Se", 0.0005, 0.1712, 0.117], ["W", 0.4993, 0.8368, 0.0602], ["Se", 0.1669, 0.5038, 0.0024], ["Se", 0.1668, 0.5045, 0.1173], ["W", 0.5, 0.3382, 0.0594], ["Se", 0.1665, 0.0048, 0.0017], ["Se", 0.1671, 0.0068, 0.1151], ["W", 0.6663, 0.6707, 0.0599], ["Se", 0.3342, 0.339, 0.0017], ["Se", 0.3332, 0.3376, 0.1168], ["W", 0.8331, 0.004, 0.06], ["Se", 0.5, 0.6711, 0.0027], ["Se", 0.4997, 0.6706, 0.1174], ["W", 0.6657, 0.1709, 0.0599], ["Se", 0.3336, 0.8371, 0.0023], ["Se", 0.3321, 0.8384, 0.1168], ["W", 0.8322, 0.5049, 0.0597], ["Se", 0.5009, 0.1716, 0.002], ["Se", 0.499, 0.1709, 0.1168], ["W", 0.9994, 0.8379, 0.0592], ["Se", 0.6665, 0.5051, 0.0021], ["Se", 0.6661, 0.5042, 0.1171], ["W", 0.0009, 0.3381, 0.06], ["Se", 0.6655, 0.0032, 0.0033], ["Se", 0.6665, 0.0045, 0.1172], ["O", 0.1876, 0.7321, 0.4279], ["N", 0.2896, 0.1585, 0.8529], ["Si", 0.1692, 0.0465, 0.8173], ["O", 0.5269, 0.9488, 0.5432], ["O", 0.6702, 0.5761, 0.7964], ["O", 0.7662, 0.4237, 0.6129], ["O", 0.7619, 0.3119, 0.7751], ["O", 0.9634, 0.438, 0.719], ["Si", 0.7185, 0.5075, 0.3421], ["O", 0.7927, 0.7024, 0.5708], ["O", 0.8844, 0.4159, 0.5372], ["Si", 0.0202, 0.2024, 0.3015], ["Si", 0.6516, 0.6388, 0.6008], ["N", 0.8751, 0.1695, 0.3307], ["O", 0.4593, 0.7412, 0.3172], ["Si", 0.523, 0.5633, 0.8082], ["O", 0.7317, 0.5025, 0.3975], ["Si", 0.2551, 0.6296, 0.559], ["O", 0.3151, 0.3811, 0.5082], ["O", 0.7155, 0.4059, 0.7], ["O", 0.9117, 0.1724, 0.8344], ["O", 0.3058, 0.454, 0.3402], ["O", 0.8858, 0.177, 0.4253], ["O", 0.8465, 0.4914, 0.3218], ["Si", 0.9459, 0.7841, 0.8461], ["Si", 0.4379, 0.9182, 0.5892], ["Si", 0.6338, 0.1848, 0.7992], ["N", 0.7633, 0.1868, 0.694], ["O", 0.5128, 0.219, 0.8044], ["O", 0.5398, 0.9305, 0.6291], ["Si", 0.0447, 0.9731, 0.4746], ["Si", 0.4611, 0.1956, 0.5885], ["N", 0.5966, 0.2518, 0.5506], ["O", 0.9973, 0.1018, 0.2591], ["N", 0.2376, 0.4861, 0.5892], ["O", 0.4868, 0.6329, 0.6782], ["O", 0.2307, 0.0076, 0.774], ["O", 0.6644, 0.3401, 0.4636], ["O", 0.7342, 0.9467, 0.3879], ["O", 0.7961, 0.317, 0.3888], ["Si", 0.3605, 0.2731, 0.6693], ["Si", 0.2919, 0.996, 0.3193], ["Si", 0.7058, 0.0446, 0.7293], ["Si", 0.5408, 0.2299, 0.4936], ["Si", 0.38, 0.5044, 0.5553], ["N", 0.6329, 0.8897, 0.7036], ["O", 0.4287, 0.4064, 0.8212], ["N", 0.1558, 0.9734, 0.2874], ["O", 0.3567, 0.9135, 0.294], ["O", 0.0632, 0.3829, 0.3763], ["Si", 0.942, 0.6554, 0.3208], ["O", 0.5569, 0.6659, 0.8533], ["O", 0.3586, 0.552, 0.2523], ["N", 0.0176, 0.2969, 0.6557], ["Si", 0.1844, 0.345, 0.3731], ["O", 0.9223, 0.748, 0.7919], ["Si", 0.4872, 0.6952, 0.2661], ["Si", 0.2083, 0.4079, 0.4675], ["Si", 0.2617, 0.6865, 0.4652], ["O", 0.7756, 0.9059, 0.3035], ["O", 0.3998, 0.1559, 0.3201], ["Si", 0.2819, 0.4198, 0.2851], ["Si", 0.0617, 0.3742, 0.71], ["N", 0.9666, 0.5623, 0.8881], ["Si", 0.659, 0.9023, 0.6434], ["O", 0.3378, 0.2017, 0.5615], ["O", 0.0293, 0.7212, 0.3658], ["O", 0.0592, 0.0843, 0.7978], ["O", 0.3871, 0.6388, 0.5317], ["O", 0.5448, 0.3402, 0.8857], ["Si", 0.7619, 0.3273, 0.5715], ["N", 0.7978, 0.6745, 0.3231], ["Si", 0.7709, 0.769, 0.2852], ["Si", 0.0051, 0.4658, 0.4987], ["Si", 0.9692, 0.1534, 0.7854], ["O", 0.571, 0.4118, 0.3215], ["Si", 0.7031, 0.8053, 0.8543], ["O", 0.4075, 0.3852, 0.7107], ["O", 0.2601, 0.9448, 0.3719], ["O", 0.1829, 0.1168, 0.4862], ["O", 0.8341, 0.1804, 0.9189], ["Si", 0.2594, 0.9873, 0.7188], ["O", 0.897, 0.8282, 0.2479], ["O", 0.8226, 0.7747, 0.8755], ["O", 0.676, 0.1589, 0.8503], ["O", 0.6793, 0.9812, 0.4721], ["O", 0.6754, 0.5698, 0.6473], ["Si", 0.7854, 0.4164, 0.4271], ["O", 0.2836, 0.5633, 0.4469], ["O", 0.0818, 0.8945, 0.4359], ["O", 0.1198, 0.348, 0.276], ["O", 0.7523, 0.8351, 0.8009], ["O", 0.2569, 0.2957, 0.6371], ["Si", 0.0491, 0.8465, 0.2518], ["N", 0.0629, 0.3596, 0.4914], ["O", 0.1042, 0.8573, 0.1997], ["Si", 0.7467, 0.0044, 0.3361], ["O", 0.5093, 0.0831, 0.4737], ["N", 0.7067, 0.9411, 0.8788], ["O", 0.3036, 0.768, 0.5885], ["Si", 0.904, 0.2674, 0.3804], ["O", 0.7936, 0.2194, 0.5968], ["Si", 0.7753, 0.7204, 0.7738], ["O", 0.4087, 0.8215, 0.4686], ["N", 0.472, 0.6161, 0.7608], ["O", 0.2804, 0.1254, 0.694], ["O", 0.2292, 0.3271, 0.4238], ["Si", 0.5896, 0.73, 0.7184], ["N", 0.4977, 0.2881, 0.639], ["O", 0.6027, 0.0544, 0.7672], ["Si", 0.4787, 0.8828, 0.2944], ["Si", 0.3268, 0.2315, 0.5074], ["O", 0.6111, 0.0045, 0.3183], ["Si", 0.7992, 0.3385, 0.7203], ["Si", 0.1856, 0.3897, 0.6379], ["O", 0.4997, 0.8328, 0.2421], ["O", 0.3982, 0.034, 0.5985], ["Si", 0.5329, 0.9581, 0.4881], ["Si", 0.6606, 0.4232, 0.6498], ["O", 0.0874, 0.9154, 0.8527], ["O", 0.1194, 0.2025, 0.3434], ["Si", 0.4613, 0.2906, 0.2891], ["O", 0.5299, 0.2678, 0.2435], ["O", 0.0317, 0.7085, 0.2746], ["Si", 0.4489, 0.2828, 0.8401], ["Si", 0.8507, 0.1886, 0.6434], ["O", 0.8102, 0.0317, 0.6371], ["Si", 0.3821, 0.514, 0.7131], ["N", 0.152, 0.6236, 0.5138], ["Si", 0.8824, 0.718, 0.5257], ["O", 0.3449, 0.3235, 0.2726], ["O", 0.0579, 0.2921, 0.7571], ["N", 0.9633, 0.6491, 0.872], ["Si", 0.1404, 0.8245, 0.402], ["O", 0.9294, 0.4915, 0.4534], ["N", 0.5185, 0.5193, 0.574], ["N", 0.226, 0.4718, 0.6934], ["Si", 0.7829, 0.1131, 0.8685], ["O", 0.656, 0.7786, 0.6175], ["O", 0.6226, 0.6837, 0.2606], ["Si", 0.8035, 0.0188, 0.4371], ["O", 0.9158, 0.9837, 0.4557], ["O", 0.9922, 0.8833, 0.5214], ["O", 0.7353, 0.7296, 0.7221], ["O", 0.84, 0.0593, 0.7545], ["H", 0.1498, 0.0587, 0.2848], ["H", 0.193, 0.868, 0.1973], ["H", 0.9222, 0.0109, 0.2596], ["H", 0.5285, 0.3131, 0.2158], ["H", 0.5793, 0.2839, 0.897], ["H", 0.6551, 0.9199, 0.9092], ["H", 0.8619, 0.2742, 0.9231], ["H", 0.2548, 0.1711, 0.8835]]}, "structure_after_r2scan": {"lattice_angstrom": [[11.424, 0.0, 0.0], [-5.712, 9.894, 0.0], [0.0, 0.0, 29.022]], "sites_fractional": [["W", 0.1489, 0.7011, 0.0612], ["Se", 0.8162, 0.3675, 0.0036], ["Se", 0.8162, 0.3683, 0.1185], ["W", 0.3159, 0.0349, 0.061], ["Se", 0.983, 0.7019, 0.0033], ["Se", 0.981, 0.7002, 0.1183], ["W", 0.1508, 0.2029, 0.0611], ["Se", 0.8162, 0.8687, 0.0037], ["Se", 0.817, 0.8683, 0.1191], ["W", 0.3167, 0.535, 0.0613], ["Se", 0.9841, 0.2013, 0.0041], ["Se", 0.9838, 0.2021, 0.119], ["W", 0.4828, 0.8676, 0.0619], ["Se", 0.1499, 0.5349, 0.0037], ["Se", 0.1497, 0.5349, 0.1189], ["W", 0.4831, 0.3686, 0.0609], ["Se", 0.1497, 0.0355, 0.0034], ["Se", 0.1495, 0.0368, 0.1181], ["W", 0.65, 0.7017, 0.0614], ["Se", 0.3169, 0.3691, 0.0033], ["Se", 0.317, 0.3687, 0.1189], ["W", 0.8165, 0.0349, 0.0615], ["Se", 0.4835, 0.7022, 0.0039], ["Se", 0.4832, 0.7008, 0.1193], ["W", 0.6493, 0.2006, 0.0612], ["Se", 0.3165, 0.8678, 0.0039], ["Se", 0.3156, 0.868, 0.1187], ["W", 0.8157, 0.5346, 0.0607], ["Se", 0.483, 0.2013, 0.0036], ["Se", 0.4828, 0.2016, 0.1185], ["W", 0.983, 0.8684, 0.0611], ["Se", 0.6493, 0.5355, 0.0033], ["Se", 0.6499, 0.5345, 0.1187], ["W", 0.9834, 0.3681, 0.0612], ["Se", 0.648, 0.0323, 0.0044], ["Se", 0.6498, 0.035, 0.1193], ["O", 0.1895, 0.7252, 0.429], ["N", 0.2865, 0.1444, 0.8511], ["Si", 0.1651, 0.0325, 0.8157], ["O", 0.5307, 0.9406, 0.5421], ["O", 0.6685, 0.563, 0.7966], ["O", 0.7697, 0.409, 0.6144], ["O", 0.7613, 0.2961, 0.7745], ["O", 0.9641, 0.4254, 0.7189], ["Si", 0.7319, 0.5106, 0.3416], ["O", 0.7997, 0.692, 0.5704], ["O", 0.889, 0.4113, 0.5378], ["Si", 0.0307, 0.2041, 0.3009], ["Si", 0.6571, 0.6272, 0.5997], ["N", 0.8853, 0.1711, 0.3299], ["O", 0.4718, 0.7434, 0.317], ["Si", 0.5213, 0.5508, 0.8078], ["O", 0.746, 0.5059, 0.3971], ["Si", 0.261, 0.6209, 0.5594], ["O", 0.3167, 0.3708, 0.5085], ["O", 0.7161, 0.3953, 0.7008], ["O", 0.9114, 0.1598, 0.8364], ["O", 0.3157, 0.4528, 0.3415], ["O", 0.8912, 0.1751, 0.4248], ["O", 0.8565, 0.4909, 0.32], ["Si", 0.9426, 0.7741, 0.8456], ["Si", 0.4441, 0.9103, 0.5886], ["Si", 0.6287, 0.1701, 0.797], ["N", 0.7642, 0.1754, 0.6925], ["O", 0.5107, 0.2087, 0.8028], ["O", 0.5482, 0.9236, 0.6278], ["Si", 0.0467, 0.9627, 0.4724], ["Si", 0.4658, 0.1869, 0.5879], ["N", 0.6018, 0.2449, 0.5499], ["O", 0.0116, 0.1068, 0.2579], ["N", 0.2435, 0.4773, 0.5895], ["O", 0.4873, 0.6196, 0.6772], ["O", 0.2243, 0.9916, 0.7725], ["O", 0.6673, 0.3334, 0.4617], ["O", 0.7416, 0.9469, 0.3863], ["O", 0.8048, 0.3172, 0.388], ["Si", 0.363, 0.262, 0.6692], ["Si", 0.303, 0.9949, 0.3209], ["Si", 0.7013, 0.0327, 0.728], ["Si", 0.5461, 0.2233, 0.4927], ["Si", 0.3851, 0.4947, 0.5552], ["N", 0.635, 0.8778, 0.7023], ["O", 0.4257, 0.3942, 0.8202], ["N", 0.1632, 0.971, 0.291], ["O", 0.3666, 0.914, 0.2935], ["O", 0.0719, 0.3819, 0.3767], ["Si", 0.9544, 0.6547, 0.3177], ["O", 0.5548, 0.6532, 0.853], ["O", 0.3717, 0.5516, 0.2532], ["N", 0.0191, 0.2856, 0.6552], ["Si", 0.1921, 0.3428, 0.3735], ["O", 0.9206, 0.7328, 0.7918], ["Si", 0.4993, 0.6961, 0.2661], ["Si", 0.2111, 0.3992, 0.4681], ["Si", 0.2656, 0.6793, 0.4653], ["O", 0.7887, 0.9088, 0.3025], ["O", 0.4092, 0.1556, 0.3226], ["Si", 0.2941, 0.4199, 0.2861], ["Si", 0.0615, 0.3604, 0.7099], ["N", 0.9559, 0.5388, 0.8846], ["Si", 0.6642, 0.891, 0.6422], ["O", 0.3411, 0.1903, 0.5608], ["O", 0.0468, 0.7186, 0.362], ["O", 0.0512, 0.0664, 0.7973], ["O", 0.3932, 0.6301, 0.532], ["O", 0.5394, 0.3288, 0.8848], ["Si", 0.7665, 0.3179, 0.5714], ["N", 0.8123, 0.6766, 0.3216], ["Si", 0.7846, 0.7724, 0.2843], ["Si", 0.0096, 0.4592, 0.4993], ["Si", 0.9636, 0.1395, 0.7863], ["O", 0.5825, 0.4145, 0.3222], ["Si", 0.7009, 0.792, 0.8545], ["O", 0.4103, 0.374, 0.7107], ["O", 0.2759, 0.9406, 0.3733], ["O", 0.1843, 0.1051, 0.4861], ["O", 0.8194, 0.1701, 0.9187], ["Si", 0.26, 0.9748, 0.7178], ["O", 0.911, 0.8337, 0.2469], ["O", 0.8196, 0.7597, 0.8762], ["O", 0.668, 0.1379, 0.8474], ["O", 0.6843, 0.976, 0.4709], ["O", 0.6804, 0.5597, 0.6467], ["Si", 0.7925, 0.4143, 0.4268], ["O", 0.2859, 0.5547, 0.4473], ["O", 0.084, 0.8887, 0.432], ["O", 0.1323, 0.3512, 0.2768], ["O", 0.7538, 0.8219, 0.8014], ["O", 0.2594, 0.2847, 0.6371], ["Si", 0.0632, 0.8523, 0.2515], ["N", 0.0659, 0.3515, 0.4926], ["O", 0.1291, 0.8792, 0.2005], ["Si", 0.7572, 0.0059, 0.3345], ["O", 0.5133, 0.0756, 0.4729], ["N", 0.7034, 0.9275, 0.8789], ["O", 0.3108, 0.7598, 0.5887], ["Si", 0.9122, 0.2669, 0.3799], ["O", 0.7977, 0.2071, 0.595], ["Si", 0.7737, 0.7064, 0.7735], ["O", 0.4142, 0.8127, 0.4677], ["N", 0.4738, 0.6053, 0.7601], ["O", 0.2826, 0.1144, 0.6939], ["O", 0.2319, 0.3192, 0.4244], ["Si", 0.5901, 0.718, 0.7171], ["N", 0.5006, 0.278, 0.6389], ["O", 0.5923, 0.0417, 0.7634], ["Si", 0.4888, 0.8834, 0.2935], ["Si", 0.3295, 0.2213, 0.5068], ["O", 0.6221, 0.0062, 0.3164], ["Si", 0.7998, 0.326, 0.7198], ["Si", 0.1875, 0.3781, 0.6376], ["O", 0.5085, 0.8315, 0.2415], ["O", 0.4047, 0.0259, 0.5985], ["Si", 0.5373, 0.9507, 0.487], ["Si", 0.6633, 0.4122, 0.65], ["O", 0.0855, 0.9024, 0.8523], ["O", 0.1279, 0.2015, 0.3433], ["Si", 0.4721, 0.2895, 0.2911], ["O", 0.5397, 0.26, 0.2467], ["O", 0.04, 0.7079, 0.2707], ["Si", 0.4454, 0.2702, 0.8389], ["Si", 0.8528, 0.1768, 0.6422], ["O", 0.8155, 0.0205, 0.6368], ["Si", 0.3835, 0.502, 0.7127], ["N", 0.1579, 0.6161, 0.5144], ["Si", 0.8603, 0.7061, 0.5189], ["O", 0.3562, 0.3226, 0.274], ["O", 0.054, 0.2767, 0.7572], ["N", 0.9583, 0.6313, 0.872], ["Si", 0.1489, 0.8192, 0.4006], ["O", 0.9347, 0.4865, 0.4543], ["N", 0.5244, 0.5076, 0.5724], ["N", 0.2262, 0.4576, 0.6939], ["Si", 0.7775, 0.0996, 0.8684], ["O", 0.6593, 0.7662, 0.6166], ["O", 0.6358, 0.6868, 0.2599], ["Si", 0.8094, 0.0162, 0.4359], ["O", 0.9209, 0.9797, 0.4544], ["O", 0.9898, 0.8646, 0.5172], ["O", 0.7353, 0.7169, 0.7219], ["O", 0.8299, 0.0472, 0.7571], ["H", 0.1561, 0.056, 0.2904], ["H", 0.2263, 0.9207, 0.2003], ["H", 0.9401, 0.0141, 0.2568], ["H", 0.5738, 0.325, 0.2222], ["H", 0.558, 0.2671, 0.9014], ["H", 0.6398, 0.9025, 0.9063], ["H", 0.8392, 0.2618, 0.9227], ["H", 0.2519, 0.1522, 0.8824]]}, "definitions": "The barrier for holes is the channel's valence edge less the insulator's, and that for electrons is the insulator's conduction edge less the channel's. By our own rule, the glass's valence edge passes over one filled level for every 20 anions, which in oxides usually puts it 0.2 to 0.7 eV under the highest, and with nitrogen can put it further. Its conduction edge passes over up to as many empty levels that are spread over fewer than ten atoms.", "run_times": ["r²SCAN and HSE06 on the channel in our DFT code, 2 runs (3 to 12 atoms): 24 to 45 s each on 16 vCPUs (AMD EPYC, Intel Xeon).", "melt, quench and vibrations of the glass with PET-MAD, 6 runs (121 atoms): 1,526 to 1,768 s each on 4 vCPUs (Intel Xeon).", "r²SCAN relaxation of the glass in our DFT code, 6 runs (121 atoms): 119 to 493 s each on 16 vCPUs (AMD EPYC, Intel Xeon).", "levels of the glass in our DFT code, once with HSE06 and twice with dielectric-dependent PBE0, 6 runs (121 atoms): 172 to 542 s each on 16 vCPUs (AMD EPYC, Intel Xeon).", "melt and quench of the film with PET-MAD, 16 runs (153 atoms): 1,335 to 2,993 s each on 4 vCPUs (AMD EPYC, Intel Xeon).", "relaxation of the sheet on the film with PET-MAD and D3, 16 runs (189 atoms): 629 to 1,672 s each on 4 vCPUs (AMD EPYC).", "r²SCAN+rVV10 relaxation of the stack in our DFT code, 16 runs (189 atoms): 89 to 217 s each on 16 vCPUs (AMD EPYC, Intel Xeon)."]}